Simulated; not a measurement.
{"formula": "PdIr5S8", "space_group": "F-43m", "property": "Mössbauer parameters", "of": {"nucleus": "193Ir"}, "method": {"name": "r²SCAN", "program": "dft", "known_error": "These runs use's own PAW data, which differ from the ground state's."}, "notes": ["Spin–orbit coupling is left out, which can move the gradients at and beside Ir. In our tests it moved some heavy elements' by next to nothing, and Bi's in Bi₂Se₃ by over half."], "caution": "Some of these results are doubtful; see the notes after them.", "structure": {"cell": {"a": 9.881}, "sites": [["Pd", "4a", 0, 0, 0], ["Ir", "4c", 0.25, 0.25, 0.25], ["Ir", "16e", 0.6263, 0.6263, 0.6263], ["S", "16e", 0.3838, 0.3838, 0.3838], ["S", "16e", 0.8634, 0.8634, 0.8634]], "relaxed_in": "r²SCAN", "starting_structure": "a calculated one from the Alexandria database"}, "values": {"sites": {"Ir1": {"isomer_shift_mm_per_s": -0.79, "quadrupole_splitting_mm_per_s": 0.5, "Vzz_1e21_V_per_m2": 3.25, "asymmetry": 0, "Vzz_axis": "along ⟨100⟩"}, "Ir2": {"isomer_shift_mm_per_s": -0.39, "quadrupole_splitting_mm_per_s": -1.16, "Vzz_1e21_V_per_m2": -7.53, "asymmetry": 0.05, "Vzz_axis": "at 55° to its shortest bond (to S)"}}, "mean_isomer_shift_mm_per_s": -0.47}, "ground_state": {"method": "r²SCAN", "program": "dft", "energy_above_hull_meV_per_atom": 92, "magnetic_order": "none", "kind_of_order_is_decided_in_this_method": false}, "notes_on_the_results": {"notes": ["The parameters are for atoms at rest. Velocities are for the γ ray of 73 keV. The splitting has the sign of eQVzz, for the ground level's tabulated quadrupole moment Q of +751 mb (Stone, IAEA, INDC(NDS)-0833, 2021). A site's number counts its element's sites in the structure's order.", "At Ir1, a coarser mesh of k-points changes the quadrupole splitting by 0.03 mm/s.", "By Löwdin's projections in the DFT code, Ir1's d orbitals hold 7.94 electrons, and dxy + dx²−y² − (dxz + dyz)/2 − dz² is −0.25, with z along the axis of Vzz; Ir2's d orbitals hold 7.85 electrons, and dxy + dx²−y² − (dxz + dyz)/2 − dz² is −0.06, with z along the axis of Vzz. These counts move charge from anions to cations, so they compare only between sites with like neighbours, and to about 0.03 electron. A positive imbalance makes Vzz more positive, but uneven p orbitals, which aren't counted, often outweigh it.", "The isomer shift is against Ir metal, from the density at the nucleus by a straight line that is fitted to the measured shifts of 7 sites. So few sites make the known error itself unsure, and five of them are complex ions, which we calculated in salts of our own choice.", "The structure's symmetry would allow no gradient at Ir1, but the calculated crystal lies slightly off that symmetry, by too little to be shown."]}, "run_times": {"this_property": ["r²SCAN single point with electric field gradients (14 atoms, 9×9×9 k-mesh): 50 s on 4 vCPUs (Intel Xeon).", "r²SCAN single point with electric field gradients on a coarser k-mesh as a check (14 atoms, 7×7×7 k-mesh): 45 s on 4 vCPUs (Intel Xeon).", "r²SCAN single point (14 atoms, 7×7×7 k-mesh): 65 s on 4 vCPUs (Intel Xeon).", "Together these used 11 vCPU-minutes."]}}